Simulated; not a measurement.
{"series": "Wet etching by H₂O₂, as an oxidant, with 3 further water molecules: Cd(OH)(H₂O)₂ bound to a chalcogen", "what_changes": "the group that leaves", "about": "These values are gathered from the members' own records, and the series may have further members that aren't given here. A pair of members is compared in the methods that have both. The methods disagree on it if two put it in opposite orders, each by more than any stated margin, and it's otherwise too close to tell if one is within that margin. Signs are counted likewise. A percentage is null where the mean size is within the margin. Agreement between methods doesn't show that they're right.", "quantities": [{"quantity": "the free-energy barrier at 25 °C, in kJ/mol, as the largest rise from the separate reactants, their complex or an intermediate", "methods_and_checks": ["Each cluster is a free molecule, whose name gives the bond that breaks after a dash, or as atoms 1 and 2 of its SMILES, and one step's rate isn't a film's etch rate. The functionals' values are def2-TZVPD single points by PySCF 2.15.1, in SMD water unless another continuum is named, on B3LYP-D4's structures, which a learned potential proposed, and with B3LYP-D4's vibrations. Any CCSD(T) is Psi4 1.11's DLPNO, with MP2's correction to the basis limit and ωB97M-V's solvation. The separate reactants are the cluster alone, and the etchant with its waters, each at 1 mol/L but for water, which is pure. Every method's barrier is along the path whose top is the lowest found by ωB97M-V, though it may start from a minimum beside that path, and every method's highest free energy is on that same path, which needn't be the lowest by the other methods. These calculations missed their check against measurements. ωB97M-V's barriers are 13 kJ/mol (17%) off on average for molecules in water, and order 49 of 53 clearly different pairs rightly, but its differences are about as far off as the measured ones are large. Against films' etch rates it's 27 kJ/mol (30%) off for Si, Ge and their compounds, and 44 (54%) too low for metals' oxides. It orders only 24 of 35 clear pairs of films rightly, and wrongly makes nitride faster than silica in dilute HF, and Ge slower than Si in H₂O₂.", "A metal starts with at most four neighbours here, fewer than it has in many solids, and so may react far more easily than its film. Its levels include its uptake of water, which is taken to be fast, so they aren't like for like with a nonmetal's. It can take up only the case's own few waters, which it shares with any second metal, so it may still have too few.", "In our oxidations by peroxides, ωB97M-V is on average 14 kJ/mol (about 12% of the barrier) above CCSD(T) at 100 highest saddles whose O–O is over 1.7 Å, by up to 49, but on average level with it at 292 shorter ones. So a barrier with a long O–O is probably too high, and its choice between two mechanisms with unlike O–O lengths is unreliable.", "The products' complex is the lowest oxidised form that was found, which may lie further steps beyond the last saddle."], "members": [{"member": "Cd(OH)(H₂O)₂–SH", "note": "Oxidation in several steps. Its record lists a doubt.", "ωB97M-V": 123.7, "PBE0-D3(BJ)": 117.8, "r²SCAN-D4": 68.5, "LC-ωPBE-D3(BJ)": 150.3, "ωB97M-V in C-PCM": 129.0}, {"member": "Cd(OH)(H₂O)₂–SeH", "note": "Oxidation in several steps. Its record lists a doubt.", "ωB97M-V": 115.5, "PBE0-D3(BJ)": 102.9, "r²SCAN-D4": 59.9, "LC-ωPBE-D3(BJ)": 140.7, "ωB97M-V in C-PCM": 125.5}, {"member": "Cd(OH)(H₂O)₂–TeH", "note": "Oxidation in several steps. Its record lists a doubt.", "ωB97M-V": 100.9, "PBE0-D3(BJ)": 80.7, "r²SCAN-D4": 46.9, "LC-ωPBE-D3(BJ)": 122.4, "ωB97M-V in C-PCM": 100.0}], "agreement": {"margin": 4.0, "all methods": {"on_each_member's_sign": {"agree": 3, "disagree": 0}, "on_each_pair's_order": {"agree": 2, "disagree": 0, "too_close_to_tell": 1}}, "PBE0-D3(BJ) against ωB97M-V": {"on_each_member's_sign": {"agree": 3, "disagree": 0}, "on_each_pair's_order": {"agree": 3, "disagree": 0}, "mean_difference": -12.9, "mean_absolute_difference_as_percent_of_the_mean_size": 11.4, "mean_absolute_difference_in_changes_between_members_as_percent_of_their_mean_size": 62.7}, "r²SCAN-D4 against ωB97M-V": {"on_each_member's_sign": {"agree": 3, "disagree": 0}, "on_each_pair's_order": {"agree": 3, "disagree": 0}, "mean_difference": -54.9, "mean_absolute_difference_as_percent_of_the_mean_size": 48.5, "mean_absolute_difference_in_changes_between_members_as_percent_of_their_mean_size": 7.0}, "LC-ωPBE-D3(BJ) against ωB97M-V": {"on_each_member's_sign": {"agree": 3, "disagree": 0}, "on_each_pair's_order": {"agree": 3, "disagree": 0}, "mean_difference": 24.4, "mean_absolute_difference_as_percent_of_the_mean_size": 21.6, "mean_absolute_difference_in_changes_between_members_as_percent_of_their_mean_size": 22.4}, "ωB97M-V in C-PCM against ωB97M-V": {"on_each_member's_sign": {"agree": 3, "disagree": 0}, "on_each_pair's_order": {"agree": 2, "disagree": 0, "too_close_to_tell": 1}, "mean_difference": 4.8, "mean_absolute_difference_as_percent_of_the_mean_size": 4.8, "mean_absolute_difference_in_changes_between_members_as_percent_of_their_mean_size": 47.8}}}, {"quantity": "the path's highest free energy above the separate reactants at 25 °C, in kJ/mol", "methods_and_checks": ["Each cluster is a free molecule, whose name gives the bond that breaks after a dash, or as atoms 1 and 2 of its SMILES, and one step's rate isn't a film's etch rate. The functionals' values are def2-TZVPD single points by PySCF 2.15.1, in SMD water unless another continuum is named, on B3LYP-D4's structures, which a learned potential proposed, and with B3LYP-D4's vibrations. Any CCSD(T) is Psi4 1.11's DLPNO, with MP2's correction to the basis limit and ωB97M-V's solvation. The separate reactants are the cluster alone, and the etchant with its waters, each at 1 mol/L but for water, which is pure. Every method's barrier is along the path whose top is the lowest found by ωB97M-V, though it may start from a minimum beside that path, and every method's highest free energy is on that same path, which needn't be the lowest by the other methods. These calculations missed their check against measurements. ωB97M-V's barriers are 13 kJ/mol (17%) off on average for molecules in water, and order 49 of 53 clearly different pairs rightly, but its differences are about as far off as the measured ones are large. Against films' etch rates it's 27 kJ/mol (30%) off for Si, Ge and their compounds, and 44 (54%) too low for metals' oxides. It orders only 24 of 35 clear pairs of films rightly, and wrongly makes nitride faster than silica in dilute HF, and Ge slower than Si in H₂O₂.", "A metal starts with at most four neighbours here, fewer than it has in many solids, and so may react far more easily than its film. Its levels include its uptake of water, which is taken to be fast, so they aren't like for like with a nonmetal's. It can take up only the case's own few waters, which it shares with any second metal, so it may still have too few.", "In our oxidations by peroxides, ωB97M-V is on average 14 kJ/mol (about 12% of the barrier) above CCSD(T) at 100 highest saddles whose O–O is over 1.7 Å, by up to 49, but on average level with it at 292 shorter ones. So a barrier with a long O–O is probably too high, and its choice between two mechanisms with unlike O–O lengths is unreliable.", "The products' complex is the lowest oxidised form that was found, which may lie further steps beyond the last saddle."], "members": [{"member": "Cd(OH)(H₂O)₂–SH", "ωB97M-V": 120.0, "PBE0-D3(BJ)": 105.1, "r²SCAN-D4": 52.7, "LC-ωPBE-D3(BJ)": 149.3, "ωB97M-V in C-PCM": 112.0}, {"member": "Cd(OH)(H₂O)₂–SeH", "ωB97M-V": 109.1, "PBE0-D3(BJ)": 92.8, "r²SCAN-D4": 41.0, "LC-ωPBE-D3(BJ)": 137.0, "ωB97M-V in C-PCM": 101.8}, {"member": "Cd(OH)(H₂O)₂–TeH", "ωB97M-V": 92.6, "PBE0-D3(BJ)": 63.5, "r²SCAN-D4": 26.1, "LC-ωPBE-D3(BJ)": 113.9, "ωB97M-V in C-PCM": 77.9}], "agreement": {"margin": 4.0, "all methods": {"on_each_member's_sign": {"agree": 3, "disagree": 0}, "on_each_pair's_order": {"agree": 3, "disagree": 0}}, "PBE0-D3(BJ) against ωB97M-V": {"on_each_member's_sign": {"agree": 3, "disagree": 0}, "on_each_pair's_order": {"agree": 3, "disagree": 0}, "mean_difference": -20.1, "mean_absolute_difference_as_percent_of_the_mean_size": 18.7, "mean_absolute_difference_in_changes_between_members_as_percent_of_their_mean_size": 51.8}, "r²SCAN-D4 against ωB97M-V": {"on_each_member's_sign": {"agree": 3, "disagree": 0}, "on_each_pair's_order": {"agree": 3, "disagree": 0}, "mean_difference": -67.3, "mean_absolute_difference_as_percent_of_the_mean_size": 62.8, "mean_absolute_difference_in_changes_between_members_as_percent_of_their_mean_size": 5.8}, "LC-ωPBE-D3(BJ) against ωB97M-V": {"on_each_member's_sign": {"agree": 3, "disagree": 0}, "on_each_pair's_order": {"agree": 3, "disagree": 0}, "mean_difference": 26.2, "mean_absolute_difference_as_percent_of_the_mean_size": 24.4, "mean_absolute_difference_in_changes_between_members_as_percent_of_their_mean_size": 29.2}, "ωB97M-V in C-PCM against ωB97M-V": {"on_each_member's_sign": {"agree": 3, "disagree": 0}, "on_each_pair's_order": {"agree": 3, "disagree": 0}, "mean_difference": -10.0, "mean_absolute_difference_as_percent_of_the_mean_size": 9.3, "mean_absolute_difference_in_changes_between_members_as_percent_of_their_mean_size": 27.0}}}, {"quantity": "the free energy of the whole reaction with the neutral reagent, between separate molecules with no explicit water at 25 °C, in kJ/mol", "methods_and_checks": ["Each cluster is a free molecule, whose name gives the bond that breaks after a dash, or as atoms 1 and 2 of its SMILES, and one step's rate isn't a film's etch rate. The functionals' values are def2-TZVPD single points by PySCF 2.15.1, in SMD water unless another continuum is named, on B3LYP-D4's structures, which a learned potential proposed, and with B3LYP-D4's vibrations. Any CCSD(T) is Psi4 1.11's DLPNO, with MP2's correction to the basis limit and ωB97M-V's solvation. The separate reactants are the cluster alone, and the etchant with its waters, each at 1 mol/L but for water, which is pure.", "Against eight measured equilibria, ωB97M-V's net reactions are 28 kJ/mol (109%) too favourable for the four in which HF replaces a borate's OH, and 6 (47%) off on average for the rest."], "members": [{"member": "Cd(OH)(H₂O)₂–SeH", "ωB97M-V": -124.0, "PBE0-D3(BJ)": -117.0, "r²SCAN-D4": -123.6, "LC-ωPBE-D3(BJ)": -124.3, "CCSD(T)": -132.8, "ωB97M-V in C-PCM": -110.9}, {"member": "Cd(OH)(H₂O)₂–TeH", "ωB97M-V": -150.2, "PBE0-D3(BJ)": -140.8, "r²SCAN-D4": -151.8, "LC-ωPBE-D3(BJ)": -151.5, "CCSD(T)": -167.6, "ωB97M-V in C-PCM": -132.1}], "agreement": {"margin": 4.0, "all methods": {"on_each_member's_sign": {"agree": 2, "disagree": 0}, "on_each_pair's_order": {"agree": 1, "disagree": 0}}, "PBE0-D3(BJ) against ωB97M-V": {"on_each_member's_sign": {"agree": 2, "disagree": 0}, "on_each_pair's_order": {"agree": 1, "disagree": 0}, "mean_difference": 8.2, "mean_absolute_difference_as_percent_of_the_mean_size": 6.0, "mean_absolute_difference_in_changes_between_members_as_percent_of_their_mean_size": 9.2}, "r²SCAN-D4 against ωB97M-V": {"on_each_member's_sign": {"agree": 2, "disagree": 0}, "on_each_pair's_order": {"agree": 1, "disagree": 0}, "mean_difference": -0.6, "mean_absolute_difference_as_percent_of_the_mean_size": 0.7, "mean_absolute_difference_in_changes_between_members_as_percent_of_their_mean_size": 7.6}, "LC-ωPBE-D3(BJ) against ωB97M-V": {"on_each_member's_sign": {"agree": 2, "disagree": 0}, "on_each_pair's_order": {"agree": 1, "disagree": 0}, "mean_difference": -0.8, "mean_absolute_difference_as_percent_of_the_mean_size": 0.6, "mean_absolute_difference_in_changes_between_members_as_percent_of_their_mean_size": 3.8}, "CCSD(T) against ωB97M-V": {"on_each_member's_sign": {"agree": 2, "disagree": 0}, "on_each_pair's_order": {"agree": 1, "disagree": 0}, "mean_difference": -13.1, "mean_absolute_difference_as_percent_of_the_mean_size": 9.6, "mean_absolute_difference_in_changes_between_members_as_percent_of_their_mean_size": 32.8}, "ωB97M-V in C-PCM against ωB97M-V": {"on_each_member's_sign": {"agree": 2, "disagree": 0}, "on_each_pair's_order": {"agree": 1, "disagree": 0}, "mean_difference": 15.6, "mean_absolute_difference_as_percent_of_the_mean_size": 11.4, "mean_absolute_difference_in_changes_between_members_as_percent_of_their_mean_size": 19.1}}}]}